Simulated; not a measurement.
{"formula": "AgMg2SnSe4", "space_group": "I-42m", "property": "magnetic moments under pressure", "method": {"name": "r²SCAN+rVV10, from cells of slightly less and more volume with the shape and atoms relaxed, at 0 K", "program": "dft", "known_error": "In our tests of r²SCAN on three strongly magnetic metals, the net moment's fall with pressure was within 12% of the measured one in two of them, but three times too small in YFe₂, and in 29 crystals whose d ln m/d ln V was 1 or more, another meta-GGA found no magnetic order in half, and typically differed by a factor of two in the rest."}, "notes": ["The values leave out spin–orbit coupling."], "caution": "The crystal's structure or ground state is in some doubt; see the notes after the results.", "structure": {"cell": {"a": 6.078, "c": 12.046}, "sites": [["Ag", "2a", 0, 0, 0], ["Mg", "4d", 0, 0.5, 0.25], ["Sn", "2b", 0, 0, 0.5], ["Se", "8i", 0.2448, 0.2448, 0.1322]], "relaxed_in": "r²SCAN+rVV10", "starting_structure": "a calculated one from the Alexandria database"}, "values": {"log_moment_slope_with_log_volume": 1.88, "hydrostatic_bulk_modulus_GPa": 48.2}, "ground_state": {"method": "r²SCAN+rVV10", "program": "dft", "energy_above_hull_meV_per_atom": 132, "magnetic_order": "ferromagnetic", "kind_of_order_is_decided_in_this_method": false}, "notes_on_the_results": {"notes": ["With 2% less and more volume (steps of 0.02 in ln V), and the shape and atoms relaxed, in the same magnetic order, the pressure changes by +1.01 and −0.92 GPa, which is a bulk modulus of 48.2 GPa. Each 1% of volume changes a by 0.32% and c by 0.36%.", "The integral of the spin density's size, which is 0.11 μB per atom, changes by −3.96% when squeezed and by +3.56% when stretched, so d ln m/d ln V is 1.88. The net moment changes by −0.029 and +0.026 μB per formula unit.", "The remaining notes are on the crystal's structure and ground state.", "The magnetic order is undecided, since the lowest states are too close to rank with confidence. DFT often gives a metal weak moments that the real one lacks, so this one's may not be real."]}, "run_times": {"this_property": ["r²SCAN+rVV10 relaxation in a fixed cell, 5 runs (8 atoms, 392 k-points, spin-polarised): from 21 s (2 steps) to 46 s (3 steps) on 16 vCPUs (AMD EPYC), summing to 2.5 min."]}}